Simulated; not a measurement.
{"formula": "SrTe", "space_group": "Fm-3m", "property": "the gap in a hybrid whose share of exact exchange follows the crystal's screening", "method": {"name": "a dielectric-dependent hybrid, starting from the crystal as relaxed in r²SCAN+rVV10", "program": "dft", "run_in": "DD-r²SCANH with spin–orbit coupling", "in_general": "DD-r²SCANH is r²SCAN with a share 1/ε∞ of exact exchange at every range. Elements beyond Ni bring spin–orbit coupling, except beside some lanthanides. Zero-point motion, narrowing wide gaps by up to 1 eV, is omitted. Allowing for both, over 39 solids (Riemelmoser et al., 2026, Nat. Commun. 17, 8323) its mean error was 0.1 eV for gaps under 4.5 eV and 0.4 above. HSE06 rivals it only below 2 eV. The DFT code gives the permittivity and the levels, and our own scripts find the band edges among them.", "caveats": ["This hybrid has no fitted number, but its authors chose r²SCAN as its base by agreement with measured band gaps, and this crystal may have been among those compared."]}, "notes": ["That share is the inverse of the electronic permittivity, which by perturbation theory in r²SCAN is 5.37."], "values": {"band_gap_by_DD-r²SCANH_in_eV": 2.74, "excess_of_the_least_direct_gap_over_the_band_gap_by_DD-r²SCANH_in_eV": 0.86, "electronic_permittivity_by_r²SCAN": 5.37}, "structure": {"cell": {"a": 6.666}, "sites": [["Sr", "4a", 0, 0, 0], ["Te", "4b", 0.5, 0.5, 0.5]], "relaxed_in": "r²SCAN+rVV10", "starting_structure": "a calculated one from the Materials Project"}, "notes_on_the_results": {"notes": ["The DFT code calculated the crystal as relaxed in r²SCAN+rVV10, with no atom moved, in the dielectric-dependent hybrid DD-r²SCANH, which here is r²SCAN with 18.6% exact exchange at every range.", "Band gap in DD-r²SCANH, with spin–orbit coupling: 2.74 eV, indirect, from Γ to X. The least direct gap is 3.60 eV, at X. Without the coupling the band gap is 3.03 eV."]}, "run_times": {"this_calculation": ["r²SCAN DFPT permittivity and Born charges with their ground state (2 atoms, 6×6×6 k-mesh, 6×6×6 k-mesh for the field's response in a reduced basis): 12 s on 4 vCPUs (AMD EPYC 9R45).", "r²SCAN-based global hybrid single point with band energies (2 atoms, 5×5×5 k-mesh, bands at 1 k-point): 6 s on 16 vCPUs (AMD EPYC).", "r²SCAN+SOC single point with band energies (2 atoms, 5×5×5 k-mesh, with a search for the band edges over many further k-points): 9 s on 4 vCPUs (AMD EPYC).", "r²SCAN-based global hybrid+SOC single point with band energies (2 atoms, 5×5×5 k-mesh, bands at 1 k-point): 13 s on 16 vCPUs (AMD EPYC).", "Together these used 6.5 vCPU-minutes."]}}